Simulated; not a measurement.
{"formula": "La2NiMnO6", "space_group": "Fm-3m", "property": "Bader charges", "method": {"name": "r²SCAN+U (U = 2.4 eV on Ni and 1.7 eV on Mn), with Bader's analysis of the density", "program": "our DFT code", "known_error": "In our tests on over 100 crystals, our DFT code's and VASP's mean charges of an element differed by 0.01 e in the median, and by about 0.3 e at most, in perchlorates, where our DFT code's match a calculation with all the electrons."}, "notes": ["A Bader charge is not an oxidation state: in a salt it's usually smaller, and in an alloy it also counts how the atoms share the space.", "Our own script averages the atoms' charges, and gives any maximum of the density on a bond between two like atoms of a non-metal or metalloid to those atoms.", "The remaining notes are on the crystal's structure and ground state.", "In our tests on oxides, the gap in r²SCAN with a U missed measured ones by 0.5 eV on average, and was about as often too wide as too narrow.", "r²SCAN+U can choose the wrong magnetic order, or give one to a crystal that really has none."], "caution": "The crystal's structure or ground state is in some doubt; see the notes after the results.", "structure": {"cell": {"a": 7.716}, "sites": [["La", "8c", 0.25, 0.25, 0.25], ["Ni", "4a", 0, 0, 0], ["Mn", "4b", 0.5, 0.5, 0.5], ["O", "24e", 0.2564, 0, 0]], "relaxed_in": "r²SCAN+U (U = 2.4 eV on Ni and 1.7 eV on Mn)", "starting_structure": "a calculated one from the Open Quantum Materials Database"}, "values": {"mean_charges_e": {"La": 2.17, "Ni": 1.37, "Mn": 1.98, "O": -1.28}, "mean_basin_volumes_Å3": {"La": 17.4, "Ni": 7.5, "Mn": 6.2, "O": 11.0}}, "ground_state": {"method": "r²SCAN+U", "program": "our DFT code", "energy_above_hull_meV_per_atom": 34, "magnetic_order": "ferromagnetic"}, "notes_on_the_results": {"notes": ["The remaining notes are on the crystal's structure and ground state.", "The crystal lies 34 meV per atom above another structure of this formula, one from the Materials Project in space group P2_1/c."]}, "run_times": {"this_property": ["Our DFT code, r²SCAN+U single point with Bader charges (10 atoms, 8×8×8 k-mesh, spin-polarised): 41 s on 4 vCPUs (Intel Xeon)."]}}